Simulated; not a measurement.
{"material": "amorphous Al₄₅Y₂₄Si₁₉Hf₁₂ oxide", "nominal_atomic_percent": {"Al": 16.95, "Hf": 4.52, "O": 62.34, "Si": 7.16, "Y": 9.04}, "how_its_cells_were_made": "The learned potential PET-MAD-S 1.6 cooled 6 melts of about 100 atoms (starting temperature 3500 to 3900 K) at 76 to 86 K/ps, with its pressure corrected to DFT's, to 45% of their starting temperature, and then to 300 K in a few ps. VASP, in r²SCAN+rVV10 without spin, then relaxed each glass's atoms and volume at 0 K. Springs kept the hot anions from pairing. So fast a quench leaves more disorder than a real glass has, and the composition may really crystallise or unmix.", "cell": "Number 3 of 6. One cell's values scatter about the glass's.", "atoms_in_the_cell": {"Al": 17, "Hf": 5, "O": 63, "Si": 7, "Y": 9}, "structure": {"method": "A learned potential's quench, last relaxed in r²SCAN+rVV10 by our DFT code.", "cubic_cell_side_angstrom": 10.723, "positions_angstrom": {"Al": [[7.03, 9.85, 7.2], [9.86, 1.92, 3.32], [4.77, 1.26, 7.86], [8.32, 7.24, 7.62], [10.24, 0.35, 5.13], [9.5, 4.04, 0.71], [7.41, 1.35, 9.23], [0.48, 4.42, 2.78], [2.21, 0.53, 6.68], [10.58, 9.21, 2.69], [1.37, 2.56, 0.07], [7.99, 1.32, 1.17], [5.65, 9.91, 0.38], [10.31, 0.12, 0.21], [5.01, 3.29, 5.51], [8.2, 9.02, 4.93], [3.65, 5.43, 7.15]], "Hf": [[1.62, 3.96, 5.61], [6.79, 4.23, 8.16], [2.29, 10.39, 9.61], [0.18, 4.91, 8.48], [3.59, 3.11, 2.38]], "O": [[3.03, 1.09, 8.29], [5.85, 2.24, 8.86], [6.98, 1.58, 2.72], [0.78, 7.8, 5.58], [6.77, 0.53, 0.07], [1.3, 0.81, 0.33], [10.19, 9.21, 0.96], [10.32, 7.54, 3.15], [1.25, 5.87, 10.2], [7.89, 6.97, 1.01], [0.67, 1.1, 3.9], [2.98, 6.86, 3.79], [2.7, 10.6, 5.07], [6.67, 8.1, 7.51], [1.98, 3.57, 3.44], [3.6, 5.15, 1.78], [7.23, 8.07, 3.74], [6.47, 5.66, 9.86], [0.14, 10.43, 9.18], [10.01, 5.43, 1.76], [7.04, 10.24, 5.44], [9.06, 1.29, 10.31], [10.25, 6.82, 8.16], [5.15, 2.9, 3.77], [3.92, 7.1, 6.82], [4.77, 1.64, 6.12], [4.72, 4.53, 8.2], [8.9, 8.6, 6.53], [5.5, 3.47, 1.38], [0.35, 0.13, 6.61], [4.82, 9.07, 4.29], [9.9, 3.6, 3.64], [3.28, 1.09, 2.86], [0.3, 3.25, 1.29], [9.6, 9.77, 4.14], [8.01, 5.53, 7.32], [6.01, 8.31, 10.37], [4.05, 9.98, 10.35], [10.47, 3.87, 6.74], [2.46, 9.55, 7.51], [9.13, 1.66, 5.0], [9.52, 0.83, 1.97], [8.03, 3.18, 1.26], [7.25, 4.36, 3.48], [8.09, 0.23, 8.04], [5.14, 7.18, 2.33], [8.23, 2.85, 8.41], [0.67, 2.99, 9.25], [9.2, 6.24, 4.98], [1.65, 8.36, 9.71], [1.93, 5.12, 7.37], [2.63, 7.44, 1.22], [3.73, 6.61, 9.69], [8.32, 7.6, 9.4], [1.54, 9.64, 2.95], [9.47, 4.92, 9.95], [0.8, 5.48, 4.28], [5.43, 10.36, 7.84], [6.53, 3.73, 6.21], [5.88, 9.75, 2.13], [3.68, 4.41, 5.67], [3.03, 2.97, 0.42], [1.88, 2.18, 6.17]], "Si": [[6.67, 3.2, 2.49], [2.35, 7.05, 10.38], [7.09, 7.1, 10.34], [3.55, 6.66, 2.34], [2.08, 0.29, 3.6], [10.68, 6.83, 4.59], [5.74, 8.47, 3.12]], "Y": [[4.48, 4.57, 10.41], [0.3, 8.76, 7.6], [2.98, 8.3, 5.29], [10.03, 7.07, 0.03], [10.03, 1.6, 8.1], [4.7, 8.34, 8.43], [8.25, 6.21, 2.95], [8.63, 4.01, 5.5], [5.46, 0.53, 4.21]]}}, "density": {"method": "The volume that VASP's r²SCAN+rVV10 gave after the learned potential's quench.", "known_error": "It was 4% from the measured density (root mean square) in 45 oxide glasses and dense films.", "g_per_cm3": 4.52}, "thermal_conductivity": {"method": "Calculated by the harmonic theory of Allen and Feldman, in r²SCAN+rVV10 without spin, by our plane-wave PAW DFT code. That relaxed the cell's atoms again at its volume, to 0.003 eV/Å, and found its force constants by perturbation theory, at 500 eV and Γ. They were interpolated to 4×4×4 wavevectors, with the long-ranged forces of the Born charges. A mode's diffusivity sums its couplings to the others by the heat flux, and we gave that sum's delta function a Gaussian's standard deviation of 1.3 meV, which is four spacings of the lower half of the modes. The modes have Bose–Einstein statistics, and the structure is frozen at every temperature. Anharmonicity, the long free paths of sound waves, any electrons' heat and a film's interfaces are left out.", "known_error": "It usually reads low, and it failed its check on films. For about 55 bulk oxide glasses at room temperature, it gave a median 0.8 of the measured value, and 0.65 to 1.1 for eight in ten. About a quarter of those were measured as diffusivities, which we multiplied by our own heat capacities. For 19 oxide and nitride films the median was 0.8 too, but that range was 0.5 to 1.6, and it predicted the changes between one laboratory's films no better than assuming none. In–Zn and In–Ga–Zn oxides read 0.45 to 0.75, and no oxide of Hf or Zr could be checked. Other temperatures are nearly unchecked, and the cold values can be much lower still, as Si₃N₄'s was at 100 K.", "at_300_k_w_per_m_k": 0.872, "along_x_y_and_z_at_300_k_w_per_m_k": [0.871, 0.877, 0.87], "by_temperature_w_per_m_k": {"100 K": 0.409, "150 K": 0.582, "200 K": 0.711, "250 K": 0.804, "300 K": 0.872, "400 K": 0.961, "500 K": 1.01, "600 K": 1.04}}, "dielectric_response": {"method": "Perturbation theory in r²SCAN+rVV10 by our DFT code, on a shifted 2×2×2 mesh, with the ions' part from the harmonic modes at Γ. One soft mode can dominate that part in a cell.", "known_error": "These weren't themselves checked against measurements. In 356 oxide cells both constants were a median 2% above those of a method in VASP, whose static constant erred by about 25% against measured oxides. That one was 1.6 to 1.8 times too high for five of nine films with much La or Zr, and only 0.4 to 0.6 of the four highest measured constants, those of Nb₂O₅, SrTa₂O₆, LaLuO₃ and a bismuth borate.", "electronic_dielectric_constant": 3.18, "static_dielectric_constant": 10.9, "mean_born_charges_e": {"Al": 2.81, "Hf": 4.57, "O": -2.02, "Si": 3.32, "Y": 3.71}}, "run_times": ["r²SCAN+rVV10 relaxation, perturbation theory with a field and Allen–Feldman sums in our DFT code (101 atoms): 488 s on 16 vCPUs (AMD EPYC)."]}